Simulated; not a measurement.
{"material": "amorphous Si₉₃Zr₇ oxide", "nominal_atomic_percent": {"O": 66.67, "Si": 31.0, "Zr": 2.33}, "how_its_cells_were_made": "The learned potential PET-MAD-S 1.6 cooled 6 melts of about 100 atoms (starting temperature 4400 to 4500 K) at 96 to 99 K/ps, with its pressure corrected to DFT's, to 45% of their starting temperature, and then to 300 K in a few ps. VASP, in r²SCAN+rVV10 without spin, then relaxed each glass's atoms and volume at 0 K. Springs kept the hot anions from pairing. So fast a quench leaves more disorder than a real glass has, and the composition may really crystallise or unmix.", "cell": "Number 4 of 6. One cell's values scatter about the glass's.", "atoms_in_the_cell": {"O": 66, "Si": 31, "Zr": 2}, "structure": {"method": "A learned potential's quench, last relaxed in r²SCAN+rVV10 by our DFT code.", "cubic_cell_side_angstrom": 11.655, "positions_angstrom": {"O": [[9.49, 9.14, 9.24], [0.08, 5.5, 9.8], [9.94, 5.05, 5.44], [5.35, 1.62, 0.88], [9.49, 7.6, 5.55], [6.99, 7.04, 3.82], [7.9, 5.89, 6.83], [5.39, 9.16, 10.52], [2.0, 4.27, 11.25], [0.38, 9.11, 11.31], [10.37, 6.44, 7.67], [8.21, 9.23, 2.4], [7.4, 4.72, 11.42], [9.99, 11.07, 1.86], [2.82, 9.28, 10.29], [2.53, 9.28, 7.28], [0.89, 8.14, 8.97], [7.6, 4.99, 2.3], [11.62, 8.9, 6.61], [7.75, 2.54, 1.25], [5.77, 4.39, 6.42], [7.23, 1.01, 10.8], [9.08, 9.83, 6.76], [8.4, 11.34, 3.89], [11.58, 3.11, 4.94], [9.07, 5.79, 9.81], [2.93, 6.81, 6.57], [8.12, 3.26, 6.97], [4.61, 7.84, 8.35], [10.31, 1.75, 6.84], [9.76, 0.05, 10.63], [0.55, 3.18, 1.47], [7.35, 11.58, 1.48], [0.14, 5.68, 0.77], [11.4, 0.61, 4.59], [7.19, 0.63, 6.08], [4.67, 8.67, 5.85], [9.74, 4.13, 1.11], [6.45, 7.5, 1.57], [3.15, 4.21, 6.27], [11.25, 5.0, 3.19], [1.96, 6.89, 11.02], [8.93, 2.0, 9.12], [6.42, 1.5, 4.04], [10.56, 9.57, 4.4], [6.59, 6.89, 9.99], [5.04, 5.52, 2.45], [0.45, 10.62, 8.55], [7.0, 8.89, 8.33], [1.4, 10.32, 2.3], [9.14, 2.04, 4.57], [4.55, 3.62, 4.17], [3.39, 9.6, 3.75], [3.63, 0.06, 2.15], [6.87, 4.59, 8.85], [7.99, 11.24, 8.72], [0.88, 5.48, 5.53], [10.33, 3.95, 8.3], [5.96, 9.47, 3.62], [2.73, 1.89, 0.49], [4.84, 11.22, 5.24], [4.75, 1.99, 6.18], [2.96, 3.99, 2.08], [3.04, 5.73, 4.12], [3.69, 9.33, 1.09], [4.07, 11.4, 11.22]], "Si": [[10.63, 1.85, 5.24], [8.47, 10.82, 2.35], [2.49, 5.57, 5.65], [9.41, 6.24, 6.38], [10.19, 9.02, 5.87], [1.52, 8.34, 10.46], [3.95, 0.85, 0.76], [11.35, 4.69, 4.76], [4.55, 3.55, 5.79], [3.88, 4.7, 3.18], [4.05, 9.78, 11.2], [6.92, 8.41, 2.88], [7.14, 4.52, 7.25], [6.92, 1.28, 0.7], [2.08, 3.31, 0.91], [1.04, 5.57, 11.09], [9.42, 2.72, 7.79], [11.21, 4.47, 1.67], [8.47, 0.64, 9.84], [5.9, 8.19, 9.3], [7.48, 5.53, 10.02], [8.37, 9.75, 8.23], [7.89, 1.02, 4.63], [6.5, 6.14, 2.51], [3.7, 8.15, 7.04], [8.13, 4.09, 1.07], [4.73, 9.73, 4.64], [0.99, 9.28, 7.79], [10.39, 5.43, 8.94], [3.01, 10.21, 2.3], [5.69, 0.91, 5.42]], "Zr": [[10.9, 10.2, 10.08], [11.39, 10.85, 3.23]]}}, "density": {"method": "The volume that VASP's r²SCAN+rVV10 gave after the learned potential's quench.", "known_error": "It was 4% from the measured density (root mean square) in 45 oxide glasses and dense films.", "g_per_cm3": 2.21}, "thermal_conductivity": {"method": "Calculated by the harmonic theory of Allen and Feldman, in r²SCAN+rVV10 without spin, by our plane-wave PAW DFT code. That relaxed the cell's atoms again at its volume, to 0.003 eV/Å, and found its force constants by perturbation theory, at 500 eV and Γ. They were interpolated to 4×4×4 wavevectors, with the long-ranged forces of the Born charges. A mode's diffusivity sums its couplings to the others by the heat flux, and we gave that sum's delta function a Gaussian's standard deviation of 1.5 meV, which is four spacings of the lower half of the modes. The modes have Bose–Einstein statistics, and the structure is frozen at every temperature. Anharmonicity, the long free paths of sound waves, any electrons' heat and a film's interfaces are left out.", "known_error": "It usually reads low, and it failed its check on films. For about 55 bulk oxide glasses at room temperature, it gave a median 0.8 of the measured value, and 0.65 to 1.1 for eight in ten. About a quarter of those were measured as diffusivities, which we multiplied by our own heat capacities. For 19 oxide and nitride films the median was 0.8 too, but that range was 0.5 to 1.6, and it predicted the changes between one laboratory's films no better than assuming none. In–Zn and In–Ga–Zn oxides read 0.45 to 0.75, and no oxide of Hf or Zr could be checked. Other temperatures are nearly unchecked, and the cold values can be much lower still, as Si₃N₄'s was at 100 K.", "at_300_k_w_per_m_k": 0.863, "along_x_y_and_z_at_300_k_w_per_m_k": [0.89, 0.911, 0.787], "by_temperature_w_per_m_k": {"100 K": 0.456, "150 K": 0.616, "200 K": 0.725, "250 K": 0.804, "300 K": 0.863, "400 K": 0.944, "500 K": 0.996, "600 K": 1.03}}, "dielectric_response": {"method": "Perturbation theory in r²SCAN+rVV10 by our DFT code, on a shifted 2×2×2 mesh, with the ions' part from the harmonic modes at Γ. One soft mode can dominate that part in a cell.", "known_error": "These weren't themselves checked against measurements. In 356 oxide cells both constants were a median 2% above those of a method in VASP, whose static constant erred by about 25% against measured oxides. That one was 1.6 to 1.8 times too high for five of nine films with much La or Zr, and only 0.4 to 0.6 of the four highest measured constants, those of Nb₂O₅, SrTa₂O₆, LaLuO₃ and a bismuth borate.", "electronic_dielectric_constant": 2.13, "static_dielectric_constant": 3.78, "mean_born_charges_e": {"O": -1.61, "Si": 3.18, "Zr": 3.74}}, "run_times": ["r²SCAN+rVV10 relaxation, perturbation theory with a field and Allen–Feldman sums in our DFT code (99 atoms): 445 s on 16 vCPUs (AMD EPYC)."]}